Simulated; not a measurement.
{"formula": "CaNi2O4", "space_group": "P2/c", "property": "Bader charges", "method": {"name": "r²SCAN+U (U = 2.4 eV on Ni), with Bader's analysis of the density", "program": "our DFT code", "known_error": "In our tests on over 100 crystals, our DFT code's and VASP's mean charges of an element differed by 0.01 e in the median, and by about 0.3 e at most, in perchlorates, where our DFT code's match a calculation with all the electrons."}, "notes": ["Sites are numbered by element in the order of the structure's list, and are given only where an element's atoms differ by 0.05 e or more.", "A Bader charge is not an oxidation state: in a salt it's usually smaller, and in an alloy it also counts how the atoms share the space.", "Our own script averages the atoms' charges, and gives any maximum of the density on a bond between two like atoms of a non-metal or metalloid to those atoms.", "The remaining notes are on the crystal's structure and ground state.", "In our tests on oxides, the gap in r²SCAN with a U missed measured ones by 0.5 eV on average, and was about as often too wide as too narrow.", "r²SCAN+U can choose the wrong magnetic order, or give one to a crystal that really has none.", "With a U, an order of the d orbitals can distort a crystal far more than it really does."], "caution": "The crystal's structure or ground state is in some doubt; see the notes after the results.", "values": {"mean_charges_e": {"Ca": 1.61, "Ni": 1.43, "O": -1.12}, "charges_of_unlike_sites_e": {"O1": -1.15, "O2": -1.09, "O3": -1.07, "O4": -1.16}, "mean_basin_volumes_Å3": {"Ca": 12.4, "Ni": 7.5, "O": 12.7}}, "structure": {"cell": {"a": 5.841, "b": 4.939, "c": 11.923, "beta": 114.74}, "sites": [["Ca", "2e", 0, 0.1367, 0.25], ["Ca", "2f", 0.5, 0.5277, 0.25], ["Ni", "2a", 0, 0, 0], ["Ni", "2d", 0.5, 0, 0], ["Ni", "4g", 0.2415, 0.4962, 0.9915], ["O", "4g", 0.1161, 0.3222, 0.0987], ["O", "4g", 0.1967, 0.1741, 0.9033], ["O", "4g", 0.3019, 0.1838, 0.586], ["O", "4g", 0.3861, 0.3276, 0.3969]], "relaxed_in": "r²SCAN+U (U = 2.4 eV on Ni)", "starting_structure": "a calculated one from the Materials Project"}, "ground_state": {"method": "r²SCAN+U", "program": "our DFT code", "energy_above_hull_meV_per_atom": 7, "magnetic_order": "ferrimagnetic", "kind_of_order_is_decided_in_this_method": false}, "notes_on_the_results": {"notes": ["The remaining notes are on the crystal's structure and ground state.", "The crystal's relaxation began in space group Pmmn with 28 atoms in the primitive cell, and didn't keep that symmetry.", "The magnetic order is undecided, since the lowest states are too close to rank with confidence.", "The gap depends on the order: in r²SCAN+U and on the same k-points, another state, with a net moment of 1.5 μB per formula unit, has a gap that is 0.25 eV narrower.", "Against the structure on which the magnetic orders were first compared, the lowest one's relaxation strains the crystal by up to 4.4% and shifts atoms by up to 0.27 Å."]}, "run_times": {"this_property": ["Our DFT code, r²SCAN+U single point with Bader charges (28 atoms, 128 k-points, spin-polarised): 99 s on 16 vCPUs (AMD EPYC)."]}}